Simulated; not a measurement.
{"conductor": "Cu (fcc)", "boundary": "Σ3 (111)[1-10] symmetric tilt boundary (the coherent twin)", "disorientation_deg": 60.0, "guest": "Ni", "series": ["The resistance that guests add to the Σ3 (111)[1-10] symmetric tilt boundary of Cu (fcc)", "The resistance that Ni adds to conductors' grain boundaries"], "method": "Landauer transmission at zero bias between two semi-infinite perfect crystals, from plane-wave PAW DFT in our DFT code, in r²SCAN, PBEsol and LAK (the meta-GGA of Lebeda, Aschebrock and Kümmel), all on one structure. The junction's potential comes from a slab of 69 atoms, with about 15 Å or more of each crystal, k-points that span 38 Å or more, a Gaussian smearing of 0.1 eV and no search for lower electronic states. Each crystal's potential comes from a bulk run of its own. The plane waves fade out smoothly around 480 eV in r²SCAN, 360 eV in PBEsol and 570 eV in LAK. The conductance per area, G, is averaged over the electrons' energies at 300 K, with the atoms at rest, and is summed over 1,943 inequivalent k-points in r²SCAN, which the program refined. With G₁ and G₂ the perfect crystals' ballistic conductances, the specific resistance is 1/G − (1/G₁ + 1/G₂)/2, a formula that takes the arriving electrons' directions to be randomised. 1 fΩ m² is 10⁻¹⁵ Ω m². Those sizes and methods are of the cell with 6.02 guests per nm². The clean boundary has the same cutoffs, in its own repeat.", "structure_found_by": "The clean boundary is flat, ordered and at 0 K. 3,379 trials on interatomic potentials, ranked by the learned potential PET-MAD, proposed its forms. r²SCAN relaxed the best in a periodic bicrystal, whose boundaries are about 12 Å apart, and this is the lowest that ended soundly, or the simplest that ties with it. It was then set between two perfect crystals at r²SCAN's lattice, which were held at the offset of that bicrystal's grains, and r²SCAN relaxed the 19 Å between them again, in a slab with about 7 Å or more of each. At 1.51 guests per nm², a learned potential proposed the guest's sites, r²SCAN relaxed 2 of them, and the lowest sound one was taken. Each denser cell starts from that site in a smaller repeat, with no new search, so it needn't be the lowest form at its coverage, and whether it would form wasn't calculated. Every cell was relaxed as a bicrystal with guests at one of its two boundaries, whose grains could part and slide, and then between perfect crystals as the clean one was. The guests are an ordered array, and not a random one. The dilute guest had no moment over 0.1 μB, so no cell has spin.", "tests": "On 15 ordered grain boundaries in 11 conductors, 25 Å of each crystal in the slab changed the resistance by at most 0.5%. Relaxing a region about 10 Å thicker around each of those boundaries changed its resistance by at most 2%. As a second code, SIESTA with TBtrans repeated 200 of our smaller ordered boundaries in PBEsol, on the same structures and by the same formula. Of those, 95 had a guest, and 183 were drawn at random. It gave no result on 2 more. Our DFT code's whole resistance differed from SIESTA's by a median 1.3%, and by at most 20%. In seven null tests, in which the guest was the host's own atom in a shaken supercell, the resistance came within 1.5% of the clean boundary's, and our margin for a real change is twice that. Without the refined run, what the guests add in the main method moved by a median 0.2% of the clean boundary's resistance, and by at most 3%, in 51 cells of 19 cases. A null test at copper's coherent twin was then 3.6% off, so without that run the margin is 7% at a boundary that reflects under a tenth.", "lab_check": "We found no usable measurement of what a known amount of an impurity adds to a boundary's resistance. On elemental metals' clean boundaries this method missed its lab check, as in earlier studies, since real polycrystals resisted up to several times as much.", "the_dilute_site": {"about": "In r²SCAN, PBEsol and RPBE, on r²SCAN's structures, scaled to each method's lattice, at a fixed length and at 0 K. A negative energy favours the boundary over the guest's lowest site in the bulk. In 20 tests, twice the area moved such an energy by about 0.04 eV on average (3 to 6% of the mean size), and by 0.2 eV at most. The lab check above isn't of these energies.", "sort": "in place of Cu", "distance_from_the_boundary's_plane_A": 2.07, "segregation_energy_eV": {"r²SCAN": 0.01, "PBEsol": 0.01, "RPBE": 0.01}}, "by_coverage": [{"guests_per_nm2": 1.51, "guests'_spacing_along_their_rows_and_between_those_A": [8.8, 7.6], "doubts": ["Some of these results are doubtful; see the notes after them."], "results": {"r²SCAN": {"specific_resistance_fOhm_m2": 0.0639, "conductance_per_fOhm_m2": 1.042, "perfect_crystal's_ballistic_conductance_per_fOhm_m2": 1.12, "percent_of_channels_reflected": 6.66, "program's_estimate_of_the_k_sum's_error_in_the_conductance_percent": 0.2}, "PBEsol": {"specific_resistance_fOhm_m2": 0.0653, "conductance_per_fOhm_m2": 1.039, "perfect_crystal's_ballistic_conductance_per_fOhm_m2": 1.11, "percent_of_channels_reflected": 6.78, "program's_estimate_of_the_k_sum's_error_in_the_conductance_percent": 0.2}, "LAK": {"specific_resistance_fOhm_m2": 0.065, "conductance_per_fOhm_m2": 1.04, "perfect_crystal's_ballistic_conductance_per_fOhm_m2": 1.12, "percent_of_channels_reflected": 6.76, "program's_estimate_of_the_k_sum's_error_in_the_conductance_percent": 0.3}}, "clean_boundary's_specific_resistance_fOhm_m2": {"r²SCAN": 0.0251, "PBEsol": 0.0267, "LAK": 0.0257}, "added_resistance_fOhm_m2": {"r²SCAN": 0.0388, "PBEsol": 0.0386, "LAK": 0.0393}, "added_as_percent_of_the_clean": {"r²SCAN": 154, "PBEsol": 145, "LAK": 153}, "agreement": "All 3 methods with a value have it raise the resistance, by 145% to 154%.", "in_r²SCAN": {"guest's_neighbours_within_1.25_times_its_shortest_bonds_A": {"Cu": [2.51, 2.51, 2.51, 2.52, 2.52, 2.52, 2.52, 2.52, 2.52, 2.52, 2.52, 2.52]}, "widening_over_the_clean_boundary_A": -0.01, "grains'_slide_from_the_start_A": 0.0, "largest_change_in_a_distance_under_3.5_A_from_the_start_A": 0.0, "guest's_Bader_charge_e": -0.08}, "notes_on_the_results": {"doubts": ["In r²SCAN and PBEsol and LAK this cell or the clean one lacks the second, refined self-consistent run, so their difference is less sure."]}}, {"guests_per_nm2": 3.01, "guests'_spacing_along_their_rows_and_between_those_A": [5.1, 6.6], "doubts": ["Some of these results are doubtful; see the notes after them."], "results": {"r²SCAN": {"specific_resistance_fOhm_m2": 0.0938, "conductance_per_fOhm_m2": 1.01, "perfect_crystal's_ballistic_conductance_per_fOhm_m2": 1.12, "percent_of_channels_reflected": 9.48, "program's_estimate_of_the_k_sum's_error_in_the_conductance_percent": 0.2}, "PBEsol": {"specific_resistance_fOhm_m2": 0.0947, "conductance_per_fOhm_m2": 1.008, "perfect_crystal's_ballistic_conductance_per_fOhm_m2": 1.11, "percent_of_channels_reflected": 9.54, "program's_estimate_of_the_k_sum's_error_in_the_conductance_percent": 0.2}, "LAK": {"specific_resistance_fOhm_m2": 0.0958, "conductance_per_fOhm_m2": 1.008, "perfect_crystal's_ballistic_conductance_per_fOhm_m2": 1.12, "percent_of_channels_reflected": 9.65, "program's_estimate_of_the_k_sum's_error_in_the_conductance_percent": 0.2}}, "clean_boundary's_specific_resistance_fOhm_m2": {"r²SCAN": 0.0251, "PBEsol": 0.0267, "LAK": 0.0257}, "added_resistance_fOhm_m2": {"r²SCAN": 0.0687, "PBEsol": 0.068, "LAK": 0.0701}, "added_as_percent_of_the_clean": {"r²SCAN": 273, "PBEsol": 255, "LAK": 273}, "agreement": "All 3 methods with a value have it raise the resistance, by 255% to 273%.", "in_r²SCAN": {"guest's_neighbours_within_1.25_times_its_shortest_bonds_A": {"Cu": [2.51, 2.51, 2.51, 2.52, 2.52, 2.52, 2.52, 2.52, 2.52, 2.52, 2.53, 2.53]}, "widening_over_the_clean_boundary_A": -0.02, "grains'_slide_from_the_start_A": 0.0, "largest_change_in_a_distance_under_3.5_A_from_the_start_A": 0.04, "guest's_Bader_charge_e": -0.08}, "notes_on_the_results": {"doubts": ["In r²SCAN and PBEsol and LAK this cell or the clean one lacks the second, refined self-consistent run, so their difference is less sure."]}}, {"guests_per_nm2": 6.02, "guests'_spacing_along_their_rows_and_between_those_A": [4.4, 3.8], "doubts": ["Some of these results are doubtful; see the notes after them."], "results": {"r²SCAN": {"specific_resistance_fOhm_m2": 0.164, "conductance_per_fOhm_m2": 0.9429, "perfect_crystal's_ballistic_conductance_per_fOhm_m2": 1.12, "percent_of_channels_reflected": 15.5, "program's_estimate_of_the_k_sum's_error_in_the_conductance_percent": 0.2}, "PBEsol": {"specific_resistance_fOhm_m2": 0.164, "conductance_per_fOhm_m2": 0.9424, "perfect_crystal's_ballistic_conductance_per_fOhm_m2": 1.11, "percent_of_channels_reflected": 15.4, "program's_estimate_of_the_k_sum's_error_in_the_conductance_percent": 0.2}, "LAK": {"specific_resistance_fOhm_m2": 0.167, "conductance_per_fOhm_m2": 0.9399, "perfect_crystal's_ballistic_conductance_per_fOhm_m2": 1.12, "percent_of_channels_reflected": 15.7, "program's_estimate_of_the_k_sum's_error_in_the_conductance_percent": 0.1}}, "clean_boundary's_specific_resistance_fOhm_m2": {"r²SCAN": 0.0251, "PBEsol": 0.0267, "LAK": 0.0257}, "added_resistance_fOhm_m2": {"r²SCAN": 0.139, "PBEsol": 0.137, "LAK": 0.142}, "added_as_percent_of_the_clean": {"r²SCAN": 552, "PBEsol": 514, "LAK": 552}, "agreement": "All 3 methods with a value have it raise the resistance, by 514% to 552%.", "in_r²SCAN": {"guest's_neighbours_within_1.25_times_its_shortest_bonds_A": {"Cu": [2.5, 2.5, 2.5, 2.51, 2.51, 2.51, 2.53, 2.53, 2.53, 2.53, 2.53, 2.53]}, "widening_over_the_clean_boundary_A": -0.02, "grains'_slide_from_the_start_A": 0.01, "largest_change_in_a_distance_under_3.5_A_from_the_start_A": 0.06, "guest's_Bader_charge_e": -0.08}, "notes_on_the_results": {"doubts": ["In r²SCAN and PBEsol and LAK this cell or the clean one lacks the second, refined self-consistent run, so their difference is less sure."]}}], "the_boundary": {"about": "In r²SCAN, for the clean boundary in the periodic bicrystal. A bond joins atoms within 3.05 Å. An atom is disturbed if its neighbours lie, as a root mean square, over a tenth of the shortest bond from their places in either grain. So small an energy is sensitive to the k-points. ", "lattice_constants_A": [3.576, 3.576, 3.576], "energy_J_m2": 0.024, "excess_volume_A3_per_A2": 0.0, "repeat's_area_A2": 5.5, "the_boundary's_plane_is": "a mirror", "disturbed_atoms_per_nm2": 18.1, "net_bonds_missing_per_nm2": 0.0, "shortest_distances_A": {"bicrystal": {"Cu–Cu": 2.53}, "bulk": {"Cu–Cu": 2.53}}}, "structure_at_6.02_guests_per_nm2": {"guest's_place_among_the_atoms_between_counted_from_0": 9, "repeat_in_the_plane_A": [[3.7926, 2.1896, 0.0], [-3.7926, 2.1896, 0.0]], "lower_crystal": {"fills_the_heights_below_A": 3.099, "vectors_A": [[1.2642, -2.1896, 0.0], [2.5284, 0.0, 0.0], [1.2642, -0.7299, 2.0644]], "atoms_A": [["Cu", -0.009, 2.197, 6.196]]}, "atoms_between_A": [["Cu", -1.274, 2.927, 4.129], ["Cu", 1.254, 2.927, 4.133], ["Cu", -0.01, 0.737, 4.133], ["Cu", -0.01, 2.197, 6.195], ["Cu", -2.54, 2.197, 6.195], ["Cu", 2.518, 2.198, 6.195], ["Cu", -0.016, 3.655, 8.26], ["Cu", 1.258, 1.465, 8.26], ["Cu", -1.276, 1.474, 8.26], ["Ni", -1.276, 2.928, 10.298], ["Cu", 1.252, 2.928, 10.303], ["Cu", -0.012, 0.738, 10.303], ["Cu", -0.018, 2.202, 12.35], ["Cu", -2.533, 2.202, 12.35], ["Cu", 2.517, 2.19, 12.35], ["Cu", -1.275, 2.927, 14.415], ["Cu", 1.254, 2.927, 14.419], ["Cu", -0.01, 0.738, 14.419], ["Cu", -0.01, 3.656, 16.481], ["Cu", 1.255, 1.466, 16.481], ["Cu", -1.274, 1.468, 16.482], ["Cu", -0.008, 2.196, 18.546], ["Cu", -2.538, 2.196, 18.546], ["Cu", 2.519, 2.198, 18.546], ["Cu", -1.273, 2.926, 20.605], ["Cu", -0.008, 0.736, 20.609], ["Cu", 1.256, 2.926, 20.609]], "upper_crystal": {"fills_the_heights_above_A": 21.64, "vectors_A": [[-1.2642, 2.1896, 0.0], [-2.5284, 0.0, 0.0], [-1.2642, 0.7299, 2.0644]], "atoms_A": [["Cu", -0.008, 2.196, 18.544]]}}, "notes_on_the_results": {"doubts": ["In r²SCAN the guest hardly binds to this boundary, if at all, so it wouldn't gather there. Its site lies 2.1 Å from the plane."]}, "run_times": ["r²SCAN relaxation between two leads, in our DFT code, 2 runs (15 to 45 atoms): 8 to 191 s each on 16 vCPUs (AMD EPYC, AMD EPYC 9755).", "r²SCAN relaxation of a bicrystal and its third vector, in our DFT code, 2 runs (144 atoms): 50 to 108 s each on 32 vCPUs (AMD EPYC, Intel Xeon).", "r²SCAN relaxation between two leads, in our DFT code, 2 runs (90 to 180 atoms): 230 to 812 s each on 32 vCPUs (AMD EPYC 9755).", "r²SCAN transmission in our DFT code, 2 runs (138 to 276 atoms): 2,966 to 21,751 s each on 32 vCPUs (AMD EPYC, Intel Xeon).", "PBEsol transmission in our DFT code, 2 runs (138 to 276 atoms): 1,976 to 9,747 s each on 32 vCPUs (AMD EPYC, Intel Xeon).", "LAK transmission in our DFT code, in which at least one calculation stopped for want of memory (276 atoms): 2,274 s on 32 vCPUs (AMD EPYC).", "LAK transmission in our DFT code, 2 runs (138 to 276 atoms): 2,797 to 29,654 s each on 32 vCPUs (AMD EPYC, Intel Xeon).", "r²SCAN transmission in our DFT code, 2 runs (23 to 69 atoms): 44 to 1,879 s each on 16 vCPUs (Intel Xeon 6975P-C).", "PBEsol transmission in our DFT code, 2 runs (23 to 69 atoms): 35 to 1,482 s each on 16 vCPUs (Intel Xeon, Intel Xeon 6975P-C).", "LAK transmission in our DFT code, 2 runs (23 to 69 atoms): 79 to 1,952 s each on 16 vCPUs (Intel Xeon).", "r²SCAN relaxation of a bicrystal and its third vector, in our DFT code, 4 runs (36 to 72 atoms): 24 to 274 s each on 16 vCPUs (AMD EPYC, AMD EPYC 9755, Intel Xeon, Intel Xeon Platinum 8488C)."]}